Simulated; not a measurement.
{"formula": "C15H12O4", "space_group": "P2_1", "property": "orbital make-up of the electronic states", "method": {"name": "r²SCAN+rVV10, with Löwdin's projections of the states", "program": "our DFT code", "known_error": "In our tests on 61 crystals, our DFT code and VASP agreed within 0.05 eV on a centre and 1 point on a share nine times in ten, but another choice of orbitals often changes a share by 10 to 60% of itself, and typically moves a centre by 0.1 eV, or by 0.3 for an early metal's d and 0.7 for a metal's p."}, "notes": ["Our DFT code projects the states on free atoms' orbitals, made orthogonal by Löwdin's method, and our own script averages over energy, so counts and shares are approximate.", "A shell's centre is the mean energy of the middle 80% of its filled states, over all its element's atoms, and its marks are the means around their 10% and 90% points. Its count includes its share of the bonds, so a formally empty shell has one too.", "Energies are from the valence-band top, and states are counted down to −12 eV. A shell may have gaps between its marks, so its centre is a mean and needn't be a level. Weight in a distant band can pull a mark far out, and the centre too.", "The shares of the highest filled and the lowest empty state are means over any states that are degenerate with them. Those within 0.3 eV can differ, since a flatter band nearby can outweigh that state.", "The rest of the states lies in shells that aren't named, such as most elements' outer s, or in no orbital, as between the atoms."], "caution": "Some of these results are doubtful; see the notes after them.", "structure": {"cell": {"a": 10.115, "b": 4.97, "c": 11.465, "beta": 100.44}, "sites": [["C", "2a", 0.0931, 0, 0.3998], ["C", "2a", 0.1081, 0.7001, 0.2107], ["C", "2a", 0.1382, 0.4863, 0.0217], ["C", "2a", 0.1491, 0.9156, 0.2927], ["C", "2a", 0.1781, 0.6829, 0.1071], ["C", "2a", 0.2002, 0.4657, 0.9232], ["C", "2a", 0.2028, 0.2003, 0.4587], ["C", "2a", 0.25, 0.0866, 0.2798], ["C", "2a", 0.2828, 0.8605, 0.0936], ["C", "2a", 0.3037, 0.6406, 0.9103], ["C", "2a", 0.3061, 0.2009, 0.6684], ["C", "2a", 0.3006, 0.0903, 0.5616], ["C", "2a", 0.3275, 0.0735, 0.182], ["C", "2a", 0.3454, 0.8365, 0.9955], ["C", "2a", 0.3854, 0.8568, 0.5389], ["H", "2a", 0.0301, 0.7712, 0.6827], ["H", "2a", 0.0579, 0.3508, 0.034], ["H", "2a", 0.0824, 0.8351, 0.4603], ["H", "2a", 0.1569, 0.3861, 0.4826], ["H", "2a", 0.1677, 0.3123, 0.8572], ["H", "2a", 0.2421, 0.3699, 0.6802], ["H", "2a", 0.324, 0.6848, 0.5031], ["H", "2a", 0.3534, 0.6253, 0.8346], ["H", "2a", 0.3733, 0.1209, 0.7453], ["H", "2a", 0.4267, 0.9729, 0.9865], ["H", "2a", 0.4511, 0.7957, 0.6206], ["H", "2a", 0.4484, 0.9068, 0.4738], ["O", "2a", 0.0361, 0.6192, 0.63], ["O", "2a", 0.0194, 0.5366, 0.2228], ["O", "2a", 0.2803, 0.2706, 0.364], ["O", "2a", 0.4207, 0.2269, 0.1776]], "relaxed_in": "r²SCAN+rVV10", "starting_structure": "a measured one from the Crystallography Open Database"}, "values": {"filled_shells": {"C 2p": {"electrons_per_atom": 2.7, "centre_eV": -4.68, "lower_mark_eV": -9.5, "upper_mark_eV": -0.7}, "H 1s": {"electrons_per_atom": 0.7, "centre_eV": -5.31, "lower_mark_eV": -10.6, "upper_mark_eV": -2.6}, "O 2p": {"electrons_per_atom": 4.6, "centre_eV": -3.61, "lower_mark_eV": -7.7, "upper_mark_eV": -0.5}}, "shares_within_0.3_eV_of_the_valence_band_top_percent": {"C 2p": 65, "O 2p": 30, "H 1s": 3, "the rest": 2}, "shares_within_0.3_eV_of_the_conduction_band_bottom_percent": {"C 2p": 62, "O 2p": 36, "the rest": 2}, "shares_of_the_highest_filled_state_percent": {"C 2p": 70, "O 2p": 24, "H 1s": 4, "the rest": 2}, "shares_of_the_lowest_empty_state_percent": {"C 2p": 61, "O 2p": 37, "the rest": 2}}, "ground_state": {"method": "r²SCAN+rVV10", "program": "our DFT code", "energy_above_hull_meV_per_atom": 253, "magnetic_order": "none"}, "notes_on_the_results": {"notes": ["What a shell has below the lowest energy that is counted, as in the 2s bands of N, O and F, is left out, so its count can be short. That limit may run through a band here, so the marks and centres of H 1s may depend on it.", "The remaining notes are on the crystal's structure and ground state.", "Its volume ends 7% smaller than in the measured structure from which it began. The calculation leaves out thermal and zero-point expansion.", "In our tests on crystals of molecules, so narrow a gap in r²SCAN+rVV10 was typically 25 to 40% narrower than HSE06's, which may itself be too narrow."]}, "run_times": {"this_property": ["Our DFT code, r²SCAN+rVV10 single point with density of states (62 atoms, 45 k-points, 330-point k-mesh for the density of states): 4.8 min on 16 vCPUs (Intel Xeon)."]}}